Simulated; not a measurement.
{"formula": "Pb2ThCl8", "space_group": "Cm", "property": "relaxed structure and formation energy", "method": {"name": "r²SCAN+rVV10", "program": "our DFT code"}, "notes": ["The values with spin–orbit coupling rest on a further run, with no atom moved. All the others leave it out. In our tests on ThN and ThTe, the coupling raised the formation energy by 0.01 eV per atom in our DFT code, but by 0.06 and 0.03 in VASP.", "The hull is built from a list of measured and predicted phases of these elements, in the same method. Most of those were relaxed by a learned potential and then loosely by DFT, which in a few left the potential's cell as it was.", "In our tests the cohesive energies of Th to Cm missed by up to 1 eV per atom.", "Without spin–orbit coupling, which lowers free atoms of Tl, Pb, Bi and Po, the cohesive energy is too high.", "A label such as Cl1 counts that element's sites, in the structure's order.", "The formation energy is relative to fcc Pb, fcc Th and Cl₂ molecules.", "Our list of phases has no other structure of this formula, so none was compared.", "Thorium has no stable isotope, so this crystal is radioactive.", "Without spin–orbit coupling, the gap in r²SCAN+rVV10 of a halide of Tl or Pb is typically about 10% too narrow.", "With spin–orbit coupling a gap in r²SCAN+rVV10 is usually too narrow, so it needn't be nearer the real one than the gap without."], "values": {"formation_energy_eV_per_atom": -1.935, "energy_above_hull_meV_per_atom": 40, "cohesive_energy_eV_per_atom": 4.03, "band_gap_eV": 3.6, "gap_is_direct": false, "least_direct_gap_eV": 3.64, "density_g_per_cm3": 5.22, "volume_Å3_per_atom": 26.87, "magnetic_order": "none", "formation_energy_with_spin_orbit_eV_per_atom": -1.874, "band_gap_with_spin_orbit_eV": 3.1, "least_direct_gap_with_spin_orbit_eV": 3.16, "dimensions_of_bonding": 3, "is_polar": true, "nearest_neighbours_Å": {"Th–Cl": 2.74, "Pb–Cl": 2.91}, "neighbours": {"Pb": "7 Cl at 2.91 to 3.23 Å [1 more Cl at 3.67 Å]", "Th": "8 Cl at 2.74 to 2.85 Å [ThCl₈ square antiprism]", "Cl1, Cl2, Cl3 and Cl4": "1 Th at 2.82 to 2.85 Å and 2 Pb at 2.91 to 3.01 Å", "Cl5": "1 Th at 2.74 Å and 1 Pb at 3.23 Å"}, "lowest_mixture_of_other_formulas": [{"formula": "PbCl2", "space_group": "Pnma", "share_of_atoms": 0.545, "formation_energy_eV_per_atom": -1.464, "structure_is_from": "the Materials Project"}, {"formula": "ThCl4", "space_group": "I4_1/a", "share_of_atoms": 0.455, "formation_energy_eV_per_atom": -2.589, "structure_is_from": "the Materials Project"}], "energy_above_that_mixture_meV_per_atom": 40}, "structure": {"cell": {"a": 8.482, "b": 12.889, "c": 6.088, "beta": 117.36}, "sites": [["Pb", "4b", 0, 0.1856, 0], ["Th", "2a", 0.4975, 0, 0.7489], ["Cl", "2a", 0.1629, 0, 0.3263], ["Cl", "2a", 0.8174, 0, 0.7046], ["Cl", "4b", 0.2286, 0.3725, 0.1486], ["Cl", "4b", 0.2885, 0.1259, 0.8912], ["Cl", "4b", 0.4925, 0.1886, 0.5365]], "relaxed_in": "r²SCAN+rVV10", "before_relaxation": {"source": "a calculated one from the Alexandria database", "space_group": "Cm", "cell": {"a": 8.665, "b": 12.834, "c": 6.444, "beta": 116.63}, "sites": [["Pb", "4b", 0, 0.1778, 0], ["Th", "2a", 0.4894, 0, 0.7356], ["Cl", "2a", 0.1554, 0, 0.322], ["Cl", "2a", 0.8185, 0, 0.7065], ["Cl", "4b", 0.218, 0.3712, 0.1152], ["Cl", "4b", 0.2842, 0.13, 0.8676], ["Cl", "4b", 0.4862, 0.1787, 0.5166]]}}, "notes_on_the_results": {"notes": ["DFT reaches this structure both by itself and after a learned potential has taken the relaxation's first steps. No distortion of lower symmetry was looked for, except any that an order of spins or orbitals brings, so the crystal may be unstable against one.", "Through its 7 Cl, Pb shares a face with 1 Th, edges with 3 Pb and 1 Th, and corners with 2 Th. Through its 8 Cl, Th shares faces with 2 Pb, edges with 2 Pb, and corners with 4 Pb.", "No moments survive from a start with parallel spins.", "The band gap is indirect, from a point near k = (0.65, 0, −0.05) to a point near k = (0.37, 0.01, 0.11). At their nearest, the two edges' k-points lie 0.22 Å⁻¹ apart. The least direct gap lies at a point near k = (0.44, 0.01, 0.07). Here k is in the reciprocal axes of the conventional cell."], "on_the_method": {"known_error": "On compounds with a large volume per atom in our tests, it missed measured formation enthalpies by 0.06 eV per atom and volumes by 1.7% on average. Its competing phases and elements may have used any of our builds. Put on one zero, their energies agreed within 0.13 meV per atom in nine of ten, but about one magnetic run in fifty ended in another state."}}, "run_times": {"relaxation_and_ground_state": ["The learned potential PET-MAD, first guess at the structure, which DFT may not use (11 atoms): 16 s on 4 vCPUs (AMD EPYC).", "Our DFT code, r²SCAN+rVV10 single point, 3 runs (11 atoms): from 11 s (24 k-points) to 29 s (36 k-points, spin-polarised) on 4 vCPUs (Intel Xeon), summing to 68 s.", "Our DFT code, r²SCAN+rVV10 relaxation, 3 runs (11 atoms): from 12 s (3×3×3 k-mesh, 7 steps) to 20 s (150 k-points, 2 steps) on 16 vCPUs (Intel Xeon), summing to 49 s.", "Our DFT code, r²SCAN+rVV10 relaxation (11 atoms, 24 k-points, 4 steps): 33 s on 4 vCPUs (Intel Xeon).", "Our DFT code, r²SCAN+rVV10 single point with band energies, 3 runs (11 atoms, 36 k-points): from 17 s (bands at 95 k-points) to 23 s (bands at 84 k-points) on 16 vCPUs (Intel Xeon), summing to 62 s.", "Our DFT code, r²SCAN+rVV10+SOC single point with band energies, 2 runs (11 atoms, 24 k-points): 13 s (bands at 15 k-points) and 17 s (with a search for the band edges over many further k-points) on 16 vCPUs (Intel Xeon).", "Together these used 45 vCPU-minutes."]}}